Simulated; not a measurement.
{"formula": "Y0.75In0.25TaO4", "space_group": "P2/c", "property": "random alloy", "of": {"alloy": "Y1-xInxTaO4", "x": 0.25}, "method": {"name": "r²SCAN on a special quasirandom cell of 120 atoms, at 0 K and without the entropy of mixing; the gap is HSE06's without spin–orbit coupling, self-consistent on one k-point, plus what a dense mesh adds in the end members, and with degenerate band edges averaged", "program": "The DFT code, and icet 4.0 for the arrangement"}, "notes": ["In our tests two codes' mixing energies differed by up to 1.3 meV per atom, which here would be 0.04 eV in the interaction parameter.", "The distances are means over each shared site's 6 nearest atoms."], "caution": "Some of these results are doubtful; see the notes after them.", "structure": {"cell": {"a": 5.06, "b": 5.626, "c": 5.242, "beta": 94.84}, "sites": [[{"Y": 0.75, "In": 0.25}, "2e", 0, 0.2149, 0.25], ["Ta", "2f", 0.5, 0.6861, 0.25], ["O", "4g", 0.2461, 0.1018, 0.6015], ["O", "4g", 0.2793, 0.4176, 1.0253]], "relaxed_in": "r²SCAN", "starting_structure": "one between the relaxed YTaO4 and InTaO4, both begun in the structure of YTaO4, which is a measured one from the Crystallography Open Database"}, "values": {"band_gap_eV": 5.56, "band_gap_with_spin_orbit_eV": null, "gap_type": null, "bowing_at_this_x_eV": null, "end_members_gaps_in_this_structure_eV": {"YTaO4": 5.7}, "mixing_energy_meV_per_atom": 15.6, "interaction_parameter_eV_per_shared_site": 0.499, "formation_energy_eV_per_atom": -3.315, "density_g_per_cm3": 7.6, "volume_Å3_per_atom": 12.39, "volume_above_vegards_law_percent": 1.3, "mean_nearest_neighbour_distances_Å": {"Y–O": 2.29, "In–O": 2.2}}, "ground_state": {"method": "r²SCAN", "program": "dft", "energy_above_hull_meV_per_atom": 16}, "notes_on_the_results": {"notes": ["The conduction bottom has only 25% of its weight at Γ, unlike an end member's, so the gap counts as neither direct nor indirect. It may be narrower in a larger cell.", "The gap with spin–orbit coupling has no value, since the conduction bottom's levels lie 0.14 eV apart in this cell, and the coupling moves them differently. Taken as it stands, the coupling's change of −0.03 eV would give 5.53 eV.", "The bowing has no value, since the end members' structures differ too much. Taken as they stand, the gaps would give 2.74 eV.", "That figure is of the gap at Γ, which is 6.17 eV in YTaO4 and 5.79 in InTaO4.", "In the form that it relaxes to, InTaO4 has a gap of 5.32 eV.", "InTaO4 keeps this space group, but differs much from YTaO4 in its atoms' places or its cell's shape, and the mixing energy and Vegard's law are taken from that form.", "The structure is the supercell's average, in YTaO4's symmetry, and the atoms lie up to 0.23 Å from its sites. A learned potential took the relaxation's first steps, and DFT finished it.", "The formation energy is relative to hcp Y (ferromagnetic in r²SCAN, unlike the real metal; the moments lower that metal by about 40 meV per Y atom), tetragonal In, bcc Ta and O₂ molecules."], "on_the_method": {"known_error": "In our tests on 35 oxides of early transition metals to which it gave over 4 eV, HSE06's gap was always wider than the measured one, mostly an edge of absorption, by 1.0 eV on average."}}, "run_times": {"this_property": ["r²SCAN single point, 8 runs (12 atoms): from 6 s (48 k-points) to 18 s (256 k-points) on 4 vCPUs, summing to 1.7 min.", "r²SCAN relaxation, 4 runs (12 atoms): from 8 s (48 k-points, 2 steps) to 18 s (72 k-points, 6 steps) on 4 vCPUs, summing to 57 s.", "r²SCAN relaxation (120 atoms, 2×2×2 k-mesh, 6 steps): 99 s on 16 vCPUs (AMD EPYC).", "r²SCAN single point with band energies, 3 runs: from 7 s (12 atoms, 72 k-points, bands at 149 k-points) to 69 s (120 atoms, 1 k-point, bands at 13 k-points) on 16 vCPUs (AMD EPYC), summing to 84 s.", "r²SCAN single point with band energies, 7 runs (12 atoms): from 7 s (72 k-points, bands at 15 k-points) to 10 s (72 k-points, bands at 39 k-points) on 4 vCPUs (AMD EPYC), summing to 56 s.", "r²SCAN+SOC single point with band energies, 2 runs: 7 s (12 atoms, 48 k-points, bands at 16 k-points) and 67 s (120 atoms, 1 k-point, bands at 1 k-point) on 16 vCPUs (AMD EPYC).", "r²SCAN+SOC single point with band energies, 2 runs (12 atoms, 10 k-points, bands at 9 k-points): 14 to 15 s each on 4 vCPUs (AMD EPYC).", "The learned potential PET-MAD, first guess at the structure, which DFT may not use (12 atoms): 13 s on 4 vCPUs (Intel Xeon).", "The learned potential PET-MAD, relaxations of the shaken end members, with the choice of their supercell (120 atoms): 30 s on 4 vCPUs (Intel Xeon).", "HSE06 single point with band energies, 4 runs (12 atoms, bands at 9 k-points): from 12 s (40 k-points) to 24 s (10 k-points) on 16 vCPUs (AMD EPYC), summing to 72 s.", "icet and the learned potential PET-MAD, search for a special quasirandom structure, and its relaxation to start DFT from (120 atoms): 57 s on 4 vCPUs (Intel Xeon).", "HSE06 single point with unfolded bands (120 atoms, 1 k-point, bands at 9 k-points): 72 min on 16 vCPUs (AMD EPYC).", "Together these used 21 vCPU-hours.", "Of these, the runs added for a random alloy's supercell (methods run: r²SCAN, a learned potential, HSE06, r²SCAN+SOC) used 21 vCPU-hours.", "A calculation may also rest on runs that weren't added for it.", "Its runs, timed or not, include those on its pure end members."]}}